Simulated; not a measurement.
{"formula": "Ru2CrGe", "space_group": "P4/mmm", "property": "band gap", "method": {"name": "HSE06, without phonons or spin–orbit coupling", "program": "dft", "known_error": "In our tests HSE06 closed several narrow gaps, of up to 0.3 eV, and an optical one of 0.75 eV. A zero can also be false where the real crystal has a lower symmetry."}, "notes": ["The remaining notes are on the crystal's structure and ground state.", "r²SCAN puts the magnetic metals Cr, Fe and Co too low in energy beside many of their compounds, so one that has been made can seem unstable, most of all where that element is among its competing phases.", "r²SCAN can give a metal moments that are too large, or that the real one lacks, and can choose the wrong order."], "values": {"band_gap_eV": 0.0}, "structure": {"cell": {"a": 4.223, "c": 3.004}, "sites": [["Ru", "2e", 0, 0.5, 0.5], ["Cr", "1a", 0, 0, 0], ["Ge", "1c", 0.5, 0.5, 0]], "relaxed_in": "r²SCAN", "starting_structure": "a calculated one from the Open Quantum Materials Database"}, "ground_state": {"method": "r²SCAN", "program": "dft", "energy_above_hull_meV_per_atom": 105, "band_gap_eV": 0.0, "magnetic_order": "antiferromagnetic"}, "notes_on_the_results": {"notes": ["The remaining notes are on the crystal's structure and ground state.", "The crystal lies 105 meV per atom above another structure of this formula, one from the Materials Project in space group Fm-3m."]}, "run_times": {"this_property": ["HSE06 single point with band energies (8 atoms, 6×6×6 k-mesh, bands at 5 k-points, spin-polarised): 23 s on 16 vCPUs (AMD EPYC).", "HSE06 single point (8 atoms, 6×6×6 k-mesh, spin-polarised): 26 s on 16 vCPUs (Intel Xeon).", "Together these used 13 vCPU-minutes."]}}